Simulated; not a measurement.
{"series": "H replaced by X (3.1 per nm², or 1/2 for each (1×1) cell of the unreconstructed face), on Ge(100)-(2×1), with one H on each dimer atom", "what_changes": "the halogen X", "about": "These values are gathered from the members' own records, and the series may have further members that aren't given here. A pair of members is compared in the methods that have both. The methods disagree on it if two put it in opposite orders, each by more than any stated margin, and it's otherwise too close to tell if one is within that margin. Signs are counted likewise. A percentage is null where the mean size is within the margin. Agreement between methods doesn't show that they're right.", "quantities": [{"quantity": "the mean energy of H(surface) + HX(g) → X(surface) + H₂(g), in eV", "methods_and_checks": ["r²SCAN+rVV10, on the lowest structures that a search on learned potentials and DFT's relaxations found. A mean or a change counts from the starting surface. RPBE, rev-vdW-DF2 and HSE06 are single points on the r²SCAN+rVV10 structures and lattice, and of those only rev-vdW-DF2 has dispersion. The cell keeps the untreated lattice, so a modified layer can be strained. Energies have no zero-point, thermal or spin–orbit terms, and none is a barrier. Against measurements, r²SCAN+rVV10 overbound atoms on metals by a mean 12% of their bonds (28% for halogens), where RPBE erred by 5%, and its shifts of levels were off by 38%. Both missed our marks. No binding energy was checked on a semiconductor."], "members": [{"member": "F", "note": "The added atoms lie on the surface, and break none of its back bonds.", "r²SCAN+rVV10": -0.36, "RPBE": -0.28, "rev-vdW-DF2": -0.37, "HSE06": -0.17}, {"member": "Cl", "note": "The added atoms lie on the surface, and break none of its back bonds.", "r²SCAN+rVV10": -0.68, "RPBE": -0.53, "rev-vdW-DF2": -0.71, "HSE06": -0.49}, {"member": "Br", "note": "The added atoms lie on the surface, and break none of its back bonds.", "r²SCAN+rVV10": -0.87, "RPBE": -0.68, "rev-vdW-DF2": -0.89, "HSE06": -0.66}, {"member": "I", "note": "The added atoms lie on the surface, and break none of its back bonds.", "r²SCAN+rVV10": -1.02, "RPBE": -0.76, "rev-vdW-DF2": -1.03, "HSE06": -0.77}], "agreement": {"margin": 0.03, "all methods": {"on_each_member's_sign": {"agree": 4, "disagree": 0}, "on_each_pair's_order": {"agree": 6, "disagree": 0}}, "RPBE against r²SCAN+rVV10": {"on_each_member's_sign": {"agree": 4, "disagree": 0}, "on_each_pair's_order": {"agree": 6, "disagree": 0}, "mean_difference": 0.17, "mean_absolute_difference_as_percent_of_the_mean_size": 23.2, "mean_absolute_difference_in_changes_between_members_as_percent_of_their_mean_size": 26.7}, "rev-vdW-DF2 against r²SCAN+rVV10": {"on_each_member's_sign": {"agree": 4, "disagree": 0}, "on_each_pair's_order": {"agree": 6, "disagree": 0}, "mean_difference": -0.0175, "mean_absolute_difference_as_percent_of_the_mean_size": 2.4, "mean_absolute_difference_in_changes_between_members_as_percent_of_their_mean_size": 3.2}, "HSE06 against r²SCAN+rVV10": {"on_each_member's_sign": {"agree": 4, "disagree": 0}, "on_each_pair's_order": {"agree": 6, "disagree": 0}, "mean_difference": 0.21, "mean_absolute_difference_as_percent_of_the_mean_size": 28.7, "mean_absolute_difference_in_changes_between_members_as_percent_of_their_mean_size": 9.2}}}, {"quantity": "the rise of the vacuum level over the slab's inside, in eV", "methods_and_checks": ["r²SCAN+rVV10, on the lowest structures that a search on learned potentials and DFT's relaxations found. A mean or a change counts from the starting surface. RPBE, rev-vdW-DF2 and HSE06 are single points on the r²SCAN+rVV10 structures and lattice, and of those only rev-vdW-DF2 has dispersion. The cell keeps the untreated lattice, so a modified layer can be strained. Energies have no zero-point, thermal or spin–orbit terms, and none is a barrier. Against measurements, r²SCAN+rVV10 overbound atoms on metals by a mean 12% of their bonds (28% for halogens), where RPBE erred by 5%, and its shifts of levels were off by 38%. Both missed our marks. No binding energy was checked on a semiconductor."], "members": [{"member": "F", "r²SCAN+rVV10": 1.19, "RPBE": 1.11, "rev-vdW-DF2": 1.13, "HSE06": 1.25}, {"member": "Cl", "r²SCAN+rVV10": 1.05, "RPBE": 1.0, "rev-vdW-DF2": 0.99, "HSE06": 1.09}, {"member": "Br", "r²SCAN+rVV10": 0.93, "RPBE": 0.87, "rev-vdW-DF2": 0.86, "HSE06": 0.97}, {"member": "I", "r²SCAN+rVV10": 0.75, "RPBE": 0.7, "rev-vdW-DF2": 0.68, "HSE06": 0.8}], "agreement": {"margin": 0.03, "all methods": {"on_each_member's_sign": {"agree": 4, "disagree": 0}, "on_each_pair's_order": {"agree": 6, "disagree": 0}}, "RPBE against r²SCAN+rVV10": {"on_each_member's_sign": {"agree": 4, "disagree": 0}, "on_each_pair's_order": {"agree": 6, "disagree": 0}, "mean_difference": -0.06, "mean_absolute_difference_as_percent_of_the_mean_size": 6.1, "mean_absolute_difference_in_changes_between_members_as_percent_of_their_mean_size": 6.9}, "rev-vdW-DF2 against r²SCAN+rVV10": {"on_each_member's_sign": {"agree": 4, "disagree": 0}, "on_each_pair's_order": {"agree": 6, "disagree": 0}, "mean_difference": -0.065, "mean_absolute_difference_as_percent_of_the_mean_size": 6.6, "mean_absolute_difference_in_changes_between_members_as_percent_of_their_mean_size": 2.8}, "HSE06 against r²SCAN+rVV10": {"on_each_member's_sign": {"agree": 4, "disagree": 0}, "on_each_pair's_order": {"agree": 6, "disagree": 0}, "mean_difference": 0.0475, "mean_absolute_difference_as_percent_of_the_mean_size": 4.8, "mean_absolute_difference_in_changes_between_members_as_percent_of_their_mean_size": 4.9}}}, {"quantity": "the energy to take off GeX(g), in eV", "methods_and_checks": ["r²SCAN+rVV10. Each value is one local removal from the lowest structure that a search found, with ligands from within 5 Å. What stays behind was only relaxed, so a value is an upper bound, and can jump by several eV between members with the atom that was within reach and how well its hole heals. All the methods share those structures, so their agreement doesn't make such a jump a trend in etching. None has been checked against a measurement. RPBE, rev-vdW-DF2 and HSE06 are single points on the r²SCAN+rVV10 structures and lattice, and of those only rev-vdW-DF2 has dispersion. The cell keeps the untreated lattice, so a modified layer can be strained. Energies have no zero-point, thermal or spin–orbit terms, and none is a barrier."], "members": [{"member": "F", "note": "Bonds cut: 3 Ge–Ge. It had 1 of its 1 ligand already.", "r²SCAN+rVV10": 4.97, "RPBE": 3.63, "rev-vdW-DF2": 4.19, "HSE06": 4.78}, {"member": "Cl", "note": "Bonds cut: 3 Ge–Ge. It had 1 of its 1 ligand already.", "r²SCAN+rVV10": 5.08, "RPBE": 3.67, "rev-vdW-DF2": 4.34, "HSE06": 4.83}, {"member": "Br", "note": "Bonds cut: 3 Ge–Ge. It had 1 of its 1 ligand already.", "r²SCAN+rVV10": 5.14, "RPBE": 3.68, "rev-vdW-DF2": 4.39, "HSE06": 4.85}, {"member": "I", "note": "Bonds cut: 3 Ge–Ge. It had 1 of its 1 ligand already.", "r²SCAN+rVV10": 5.23, "RPBE": 3.69, "rev-vdW-DF2": 4.49, "HSE06": 4.88}], "agreement": {"margin": 0.03, "all methods": {"on_each_member's_sign": {"agree": 4, "disagree": 0}, "on_each_pair's_order": {"agree": 3, "disagree": 0, "too_close_to_tell": 3}}, "RPBE against r²SCAN+rVV10": {"on_each_member's_sign": {"agree": 4, "disagree": 0}, "on_each_pair's_order": {"agree": 3, "disagree": 0, "too_close_to_tell": 3}, "mean_difference": -1.44, "mean_absolute_difference_as_percent_of_the_mean_size": 28.2, "mean_absolute_difference_in_changes_between_members_as_percent_of_their_mean_size": 77.4}, "rev-vdW-DF2 against r²SCAN+rVV10": {"on_each_member's_sign": {"agree": 4, "disagree": 0}, "on_each_pair's_order": {"agree": 6, "disagree": 0}, "mean_difference": -0.752, "mean_absolute_difference_as_percent_of_the_mean_size": 14.7, "mean_absolute_difference_in_changes_between_members_as_percent_of_their_mean_size": 15.5}, "HSE06 against r²SCAN+rVV10": {"on_each_member's_sign": {"agree": 4, "disagree": 0}, "on_each_pair's_order": {"agree": 4, "disagree": 0, "too_close_to_tell": 2}, "mean_difference": -0.27, "mean_absolute_difference_as_percent_of_the_mean_size": 5.3, "mean_absolute_difference_in_changes_between_members_as_percent_of_their_mean_size": 61.9}}}, {"quantity": "the energy to take off GeX₂(g), in eV", "methods_and_checks": ["r²SCAN+rVV10. Each value is one local removal from the lowest structure that a search found, with ligands from within 5 Å. What stays behind was only relaxed, so a value is an upper bound, and can jump by several eV between members with the atom that was within reach and how well its hole heals. All the methods share those structures, so their agreement doesn't make such a jump a trend in etching. None has been checked against a measurement. RPBE, rev-vdW-DF2 and HSE06 are single points on the r²SCAN+rVV10 structures and lattice, and of those only rev-vdW-DF2 has dispersion. The cell keeps the untreated lattice, so a modified layer can be strained. Energies have no zero-point, thermal or spin–orbit terms, and none is a barrier."], "members": [{"member": "F", "note": "Bonds cut: 3 Ge–Ge, 1 Ge–H and 2 Ge–F. It had none of its 2 ligands, and took 2 from other atoms. With the rest in its lowest known form it would be 3.48 eV in r²SCAN+rVV10. Its own record lists a doubt.", "r²SCAN+rVV10": 3.85, "RPBE": 2.58, "rev-vdW-DF2": 3.02, "HSE06": 3.61}, {"member": "Cl", "note": "Bonds cut: 3 Ge–Ge, 1 Ge–H and 2 Ge–Cl. It had none of its 2 ligands, and took 2 from other atoms.", "r²SCAN+rVV10": 4.16, "RPBE": 2.63, "rev-vdW-DF2": 3.25, "HSE06": 3.72}, {"member": "Br", "note": "Bonds cut: 3 Ge–Ge, 1 Ge–H and 2 Ge–Br. It had none of its 2 ligands, and took 2 from other atoms.", "r²SCAN+rVV10": 4.21, "RPBE": 2.49, "rev-vdW-DF2": 3.26, "HSE06": 3.71}, {"member": "I", "note": "Bonds cut: 2 Ge–I, 3 Ge–Ge and 1 Ge–H. It had none of its 2 ligands, and took 2 from other atoms.", "r²SCAN+rVV10": 4.49, "RPBE": 2.59, "rev-vdW-DF2": 3.54, "HSE06": 3.88}], "agreement": {"margin": 0.03, "all methods": {"on_each_member's_sign": {"agree": 4, "disagree": 0}, "on_each_pair's_order": {"agree": 2, "disagree": 3, "too_close_to_tell": 1}}, "RPBE against r²SCAN+rVV10": {"on_each_member's_sign": {"agree": 4, "disagree": 0}, "on_each_pair's_order": {"agree": 2, "disagree": 3, "too_close_to_tell": 1}, "mean_difference": -1.6, "mean_absolute_difference_as_percent_of_the_mean_size": 38.4, "mean_absolute_difference_in_changes_between_members_as_percent_of_their_mean_size": 105.6}, "rev-vdW-DF2 against r²SCAN+rVV10": {"on_each_member's_sign": {"agree": 4, "disagree": 0}, "on_each_pair's_order": {"agree": 5, "disagree": 0, "too_close_to_tell": 1}, "mean_difference": -0.91, "mean_absolute_difference_as_percent_of_the_mean_size": 21.8, "mean_absolute_difference_in_changes_between_members_as_percent_of_their_mean_size": 20.3}, "HSE06 against r²SCAN+rVV10": {"on_each_member's_sign": {"agree": 4, "disagree": 0}, "on_each_pair's_order": {"agree": 5, "disagree": 0, "too_close_to_tell": 1}, "mean_difference": -0.448, "mean_absolute_difference_as_percent_of_the_mean_size": 10.7, "mean_absolute_difference_in_changes_between_members_as_percent_of_their_mean_size": 59.4}}}]}